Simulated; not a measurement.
{"formula": "BaPdZnGa2", "space_group": "I-4m2", "property": "electric field gradients and quadrupole couplings", "method": {"name": "r²SCAN", "program": "our DFT code", "known_error": "In our tests on 74 crystals, 83 quadrupole couplings of various elements lay typically 10% from the measured ones, and within 25% four times in five, though small ones can be far off."}, "notes": ["The gradients are for atoms at rest. Vzz is the tensor's principal value of largest size. A coupling is the size of eQVzz/h, for the isotope's tabulated quadrupole moment Q (Stone, IAEA, INDC(NDS)-0833, 2021).", "The gradient at Pd is what is left of large parts that cancel. In our repeats of gradients over 0.3 × 10²¹ V/m² that passed our other checks, our DFT code's and VASP's sizes differed by over a quarter at 3 of 36 sites of Pd and 12 of 55 of Pt."], "caution": "Some of these results are doubtful; see the notes after them.", "structure": {"cell": {"a": 4.582, "c": 10.396}, "sites": [["Ba", "2a", 0, 0, 0], ["Pd", "2c", 0, 0.5, 0.25], ["Zn", "2d", 0, 0.5, 0.75], ["Ga", "4e", 0, 0, 0.3635]], "relaxed_in": "r²SCAN", "starting_structure": "a calculated one from the Alexandria database"}, "values": {"sites": {"Ba": {"Vzz_1e21_V_per_m2": -3.77, "asymmetry": 0.0, "isotope": "137Ba", "quadrupole_coupling_size_MHz": 21.5, "highest_NQR_line_MHz": 10.8}, "Pd": {"Vzz_1e21_V_per_m2": 10.1, "asymmetry": 0.0, "isotope": "105Pd", "quadrupole_coupling_size_MHz": 162, "highest_NQR_line_MHz": 48.5}, "Zn": {"Vzz_1e21_V_per_m2": null}, "Ga": {"Vzz_1e21_V_per_m2": -3.16, "asymmetry": 0.73, "Vzz_axis": "at right angles to c", "isotope": "69Ga", "quadrupole_coupling_size_MHz": 13.1, "highest_NQR_line_MHz": 7.09}}}, "ground_state": {"method": "r²SCAN", "program": "our DFT code", "energy_above_hull_meV_per_atom": 56, "magnetic_order": "none"}, "notes_on_the_results": {"notes": ["In 10²¹ V/m², Vzz comes out as +0.1 (asymmetry 0.00) at Zn. That isn't given as a value, since it changes much with the k-points.", "By Löwdin's projections, Ga's p orbital along the axis of Vzz holds 0.94 electrons, and the two across it 0.73 each on average. These counts move charge from anions to cations, so they compare only between sites with like neighbours, and to about 0.03 electron. In our tests such counts followed large changes of a gradient, but not always those of about 10%.", "At Ba and Pd, a coarser mesh of k-points may change the gradient by up to a quarter, or by 0.04 × 10²¹ V/m² where it is small."]}, "run_times": {"this_property": ["Our DFT code, r²SCAN single point with electric field gradients, 2 runs (5 atoms): 33 s (1,728 k-points) and 56 s (3,888 k-points) on 4 vCPUs (AMD EPYC).", "Our DFT code, r²SCAN single point (5 atoms, 864 k-points): 25 s on 4 vCPUs (AMD EPYC).", "Together these used 7.6 vCPU-minutes."]}}